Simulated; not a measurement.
{"formula": "BaMoO4", "space_group": "P2_1/m", "property": "point defect", "of": {"defect": "Mo vacancy"}, "method": {"name": "r²SCAN supercell at one k-point, searched from several starting structures in PBEsol, corrected for its size, and set against HSE06's band edges", "program": "VASP 6.6.1, with our DFT code for the band edges and the permittivity, and pydefect 0.10.1 for the correction"}, "notes": ["Charges from +2 to −6 were calculated, in a supercell of 48 atoms whose images lie 9.5 Å apart. There, at one mean-value k-point, away from Γ, VASP relaxed 26 defect structures with PBEsol, and then, with r²SCAN, the best at each charge that the defect held. A relaxation stops, often at its first step in the second functional, once it is predicted to gain under 4 meV more in the first or 8 meV in the second, and that gain is counted. One that runs out of steps may have up to 50 meV left. The size correction (after Kumagai and Oba) uses a static permittivity of 7.8 to 12.2 by axis.", "The remaining notes are on the crystal's structure and ground state.", "In a wide-gap oxide of Ti, V, Nb, Ta, Mo or W, the gap in r²SCAN is typically 0 to 15% below the measured edge of absorption, by our tests."], "caution": "Some of these results are doubtful; see the notes after them.", "structure": {"cell": {"a": 4.746, "b": 5.871, "c": 7.492, "beta": 98.77}, "sites": [["Ba", "2e", 0.1579, 0.25, 0.3157], ["Mo", "2e", 0.4341, 0.25, 0.789], ["O", "2e", 0.3615, 0.25, 0.012], ["O", "2e", 0.8044, 0.25, 0.7893], ["O", "4f", 0.3055, 0.0088, 0.6559]], "relaxed_in": "r²SCAN", "starting_structure": "a calculated one from the Alexandria database"}, "values": {"stable_charges": null, "transition_levels": null, "formation_energy_with_fermi_level_at_valence_band_top_eV": null, "formation_energy_with_fermi_level_in_mid_gap_eV": null}, "ground_state": {"method": "r²SCAN", "program": "our DFT code", "energy_above_hull_meV_per_atom": 55, "magnetic_order": "none"}, "notes_on_the_results": {"notes": ["The band edges are HSE06's, by our DFT code, 5.6 eV apart. Aligned by the mean electrostatic potential, HSE06's valence-band top lies 0.72 eV below r²SCAN's, and its conduction-band bottom 0.38 eV above r²SCAN's, whose gap is 4.50 eV with the supercell's settings. Unless it is said below, a deep level stays put while those edges move, so its depth changes by that edge's shift.", "The defect's levels aren't settled, since at a charge of +2, +1, −1, −2, −4 and −6 the whole cell rearranged. Started from the same rearrangement, the perfect supercell gains nothing that matters in PBEsol, so the rearrangement is the defect's own, and reaches too far for this cell.", "The study goes on without counting those runs of the defect, so none of the numbers below is settled. That leaves no calculated state at a charge of +2, +1, −1, −2, −4 and −6, though one there may be stable. It may lie far lower, so any formation energy below may be far too high, and any charge beyond those that were calculated is a guess. The states that are counted give no level in the gap.", "At a charge of 0, one O atom nearby moves 2.1 Å, into the empty site, and then has 3 O at 1.43 to 1.48 Å.", "Formation energy, not settled: 5.72 eV with the Fermi level in mid-gap (5.72 eV at the valence-band top and 5.72 eV at the conduction-band bottom), under the conditions of growth that favour the defect most, with a chemical potential, counted from the element at 0 K, of −6.37 eV for Mo, in equilibrium with O₂ gas at 1000 K and 1 bar and solid Ba₃Mo₂O₉ (structure by analogy). Under the conditions that favour it least, it costs 6.09 eV more.", "At a charge of +2, +1, 0, −2, −4 and −6 at least one starting structure didn't settle, or rearranged the whole cell, and is left out. At a charge of −4 or above, the vacancy's holes can bond the anions around it in many ways. So further starting structures brought those anions together, or moved one towards the empty site. The most promising new structures, if any, were also relaxed in r²SCAN, and count where it finds them clearly lower. A still lower one isn't ruled out.", "These further numbers aren't settled. States at a charge of +2, +1, −1, −2, −4 and −6 aren't counted, since the whole cell rearranged. If they are counted, then by r²SCAN's own states, at +2, +1, 0, −1, −2, −4 and −6, (+2/0) lies 1.99 eV above the valence-band top, (0/−1) lies 2.77 eV below the conduction-band bottom, (−1/−2) lies 2.65 eV below the conduction-band bottom, (−2/−4) lies 1.90 eV below the conduction-band bottom, (−4/−6) lies 0.36 eV below the conduction-band bottom and the uncounted state at a charge of +1 misses being stable by 0.14 eV.", "At a charge of 0 it has in effect become O on Mo's site beside a vacancy of O. No barrier to that change was calculated, so a plain vacancy may persist, with other levels. Only the nearest neighbours are listed, so longer bonds may be left out.", "The remaining notes are on the crystal's structure and ground state.", "The crystal lies 55 meV per atom above another structure of this formula, a measured one (COD 2300459) in space group I4_1/a."], "on_the_method": {"known_error": "This sort of defect wasn't checked systematically, but donors' levels deeper than 0.1 eV were 0.4 eV from measured ones on average, and anion vacancies' 0.6 eV; formation energies were 0.5 eV off for Schottky and Frenkel pairs, nearly all in halides, and a like calculation of neutral oxygen vacancies was 0.8 eV off."}}, "run_times": {"this_property": ["Our DFT code, r²SCAN single point (12 atoms, 40 k-points): 5 s on 4 vCPUs (AMD EPYC).", "Our DFT code, HSE06 single point with band energies (12 atoms, 30 k-points, bands at 9 k-points): 47 s on 16 vCPUs (AMD EPYC).", "Our DFT code, r²SCAN single point with band energies (12 atoms, 90 k-points, bands at 4 k-points): 6 s on 4 vCPUs (AMD EPYC).", "Our DFT code, r²SCAN DFPT Γ-point phonons, permittivity and Born charges with their ground state (12 atoms, 40 k-points, further k-points of its own for the field's response): 26 s on 16 vCPUs (Intel Xeon).", "pydefect, finite-size charge corrections, 36 runs: 1 to 3 s each on 4 vCPUs, summing to 80 s.", "Its runs, timed or not, include those on the perfect crystal, and any on an element, but not those behind its hull of competing phases."]}}